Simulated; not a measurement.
{"material": "A free film of monoclinic (P2₁/c) Hf0.5Zr0.5O2 with (011) faces, 10 layers of cations thick, at its crystal's own lattice, bare", "series": ["A free film of monoclinic (P2₁/c) Hf0.5Zr0.5O2 with (011) faces, at its crystal's own lattice, bare. What changes is the thickness.", "A free film of a compound in the phase monoclinic (P2₁/c) with (011) faces, 10 layers of cations thick, at its crystal's own lattice, bare. What changes is the compound.", "A free film of Hf0.5Zr0.5O2 with faces that come from the fluorite cube's {110}, 10 layers of cations thick, at its crystal's own lattice, bare. What changes is the phase and its face."], "method": "Plane-wave PAW DFT in VASP 6.6.1, with static nuclei and a 600 eV cutoff, on a neutral periodic film of Zr10Hf10O40 with 14 Å of vacuum and a dipole correction. It was cut from the crystal's r²SCAN+rVV10 structure (indexed on a cell of 5.107, 5.209 and 5.268 Å at 90.0°, 99.2° and 90.0°), with a face of 5.107 × 7.409 Å at 83.5°. Hf and Zr fill alternate planes, which cross the film. Energies are on a 3×1 k-mesh that is shifted off Γ. Levels are on a 2×2 one with Γ, which can miss a band's edge, and so are HSE06's energies, as differences from r²SCAN+rVV10's. One-shot HSE06 is HSE06's energy and levels on r²SCAN+rVV10's orbitals, without self-consistency. There is no vibrational energy, substrate or electrode. The learned potential PET-MAD, with an electrostatic term of ours, relaxed 474 arrangements of a face on 1 cut between the layers of cations, with the inside held, and then 10 whole films. It also relaxed 7 starts made from the forms that like films take at another thickness or strain, in a smaller cell or in a like compound, or from its own with Hf and Zr exchanged. With steps from PET-MAD, r²SCAN+rVV10 relaxed 1 structure. No larger cell was searched, and no other phase unless this film or a like one fell into it. Every atom was free, with no symmetry. The other functionals' values are single points on that structure and on its crystal's. By our own marks, a film keeps its phase if at most a twentieth of its middle layers' bonds break, as few are new, and as vectors they lie within 0.42 Å of the crystal's on average. A bond that moves by over 1.2 Å counts as broken.", "known_errors": ["r²SCAN+rVV10's bare surface energies, as means over Wulff shapes, against 17 measured on oxides, nearly all by calorimetry on powders: 28% off on average (our mark is 25%), and 7 are too large in size; the changes between them are 79% off (mark 50%), and 37 of 49 go the right way. This missed our marks. The measurements disagree too: monoclinic ZrO2 has 3.45 J/m² by its heat of solution (Radha et al., 2009), and 1.93 by that of adsorbing water (Drazin and Castro, 2015).", "r²SCAN+rVV10's shifts of the outer atoms, against 18 from diffraction on TiO2, Al2O3, MgO and ZnO: 64% off on average (our mark is 40%), and 12 are too large in size; 16 of 18 have the right sign. This missed our marks.", "The crystals' ionisation energies in HSE06, one-shot or self-consistent, against 9 from photoemission on oxides and GaN: 7% off on average (our mark is 10%), and 3 are too large in size; the changes between them are 71% off (mark 50%), and 24 of 27 go the right way. This missed our marks.", "A search with twice the effort, from another seed, found a lower form, by over 0.02 J/m², in 0 of 40 bare films that keep their phase. The largest gain was 0.00 J/m², or 0% of their mean surface energy.", "The records give the forms so found, but a film with no such start may have missed as much.", "In PBEsol, Quantum ESPRESSO's energies for each area differ from VASP's by 1.1% on average, in 82 of our bare films.", "On average over the 306 of our bare Hf0.5Zr0.5O2 films that had both, one-shot HSE06 differs from self-consistent HSE06 by 0.2% in the energy for each area, +0.05 eV (+0.6%) in the ionisation energy and +0.13 eV (+2.4%) in the gap."], "thickness_at_the_crystal's_density_nm": 1.84, "r²SCAN+rVV10_phase": "Of the 84 bonds that its middle has as cut, it has broken 0, and it has made 0 new. As vectors they lie 0.03 Å from the crystal's. The coordination there is 6.8. So it keeps its phase.", "energies": {"about": "The film's energy over that of its crystal, for the area of its two faces, so it's their mean.", "surface_energy_J_per_m2": {"r²SCAN+rVV10": 1.89, "r²SCAN": 1.667, "PBEsol": 1.56, "LDA": 1.76, "one-shot HSE06": 1.548, "spread_as_percent_of_the_main_value": 18}, "the_compound's_usual_phase": "monoclinic (P2₁/c)", "the_film's_energy_over_that_phase's_crystal_meV_per_cation": {"r²SCAN+rVV10": 443.4, "r²SCAN": 391.1, "PBEsol": 366.0, "LDA": 412.8, "one-shot HSE06": 363.2}}, "r²SCAN+rVV10_stress": {"about": "The film's stress beyond its crystal's, as the mean of its two faces. It's positive where a face would shrink, and x is along the cell's first axis.", "surface_stress_N_per_m": {"xx": -1.48, "yy": 2.08, "xy": 0.26}}, "levels_eV": {"the_top's_vacuum_over_the_bottom's": {"r²SCAN+rVV10": -0.02, "r²SCAN": -0.02, "PBEsol": -0.01, "LDA": -0.02}, "about_the_edges": "Against the vacuum beside each face. The film's own edges are its last filled and first empty levels, wherever in the film they lie. The crystal's edges are those of the bulk, placed by the mean potential at the middle layers' cations, so they leave out surface states and confinement.", "the_film's_own_edges": {"r²SCAN+rVV10": {"top": {"ionisation_energy": 6.27, "electron_affinity": 2.08}, "bottom": {"ionisation_energy": 6.29, "electron_affinity": 2.1}, "gap": 4.2}, "one-shot HSE06": {"top": {"ionisation_energy": 7.03, "electron_affinity": 1.64}, "bottom": {"ionisation_energy": 7.05, "electron_affinity": 1.66}, "gap": 5.39}}, "the_crystal's_edges": {"r²SCAN+rVV10": {"top": {"ionisation_energy": 6.31, "electron_affinity": 2.04}, "bottom": {"ionisation_energy": 6.32, "electron_affinity": 2.06}, "gap": 4.27}, "one-shot HSE06": {"top": {"ionisation_energy": 7.04, "electron_affinity": 1.59}, "bottom": {"ionisation_energy": 7.05, "electron_affinity": 1.61}, "gap": 5.45}}}, "r²SCAN+rVV10_structure": {"about": "Coordinations are Hoppe's effective ones, with their weighted bond lengths. An anion's charge is Bader's, with its hydrogens'. A face's anions are those down to 1.2 Å under its outer layer of cations.", "space_group_within_0.05_A": "P1", "its_cut_leaves_two_like_faces": true, "the_crystal": {"coordination": 6.7, "bond_A": 2.134, "bader_charge_e": 2.66, "anions": ["4 O on 3 cations at 2.09 Å, -1.31 e", "4 O on 4 cations at 2.20 Å, -1.36 e"]}, "layers_of_cations_from_the_top": {"coordination": [5.2, 6.5, 6.8, 6.8, 6.8, 6.8, 6.7, 6.8, 6.4, 5.3], "bond_A": [2.07, 2.131, 2.131, 2.136, 2.134, 2.134, 2.136, 2.132, 2.126, 2.07], "bader_charge_e": [2.59, 2.65, 2.66, 2.66, 2.66, 2.66, 2.66, 2.66, 2.64, 2.59]}, "spacings_between_them_A": [1.282, 2.262, 1.492, 2.165, 1.52, 2.164, 1.493, 2.282, 1.259], "their_changes_from_the_crystal's_percent": [-16.6, 5.6, -2.9, 1.0, -1.2, 1.0, -2.9, 6.5, -18.1], "each_face's_anions_and_any_foreign_ones_inside": {"top": ["1 O on 2 cations at 1.98 Å, -1.21 e", "4 O on 3 cations at 2.13 Å, -1.32 e"], "bottom": ["1 O on 2 cations at 1.98 Å, -1.21 e", "4 O on 3 cations at 2.12 Å, -1.32 e"]}, "cell_A": [[5.107, 0.0, 0.0], [0.842, 7.361, 0.0], [0.0, 0.0, 31.1]], "fractional_positions": {"O": "0.1734 0.9940 0.7744; 0.7486 0.6284 0.7711; 0.6711 0.1546 0.7656; 0.1643 0.3562 0.7424; 0.3269 0.6684 0.7328; 0.8334 0.8727 0.7080; 0.7248 0.3854 0.7031; 0.3604 0.0141 0.6983; 0.2328 0.4968 0.6566; 0.8705 0.1277 0.6523; 0.7652 0.6473 0.6471; 0.2675 0.8432 0.6199; 0.4204 0.1629 0.6163; 0.9117 0.3689 0.5897; 0.8107 0.8843 0.5863; 0.4379 0.5088 0.5801; 0.3179 0.9988 0.5380; 0.9527 0.6251 0.5337; 0.8491 0.1449 0.5288; 0.3494 0.3424 0.5013; 0.5011 0.6630 0.4991; 0.9950 0.8676 0.4718; 0.8926 0.3836 0.4679; 0.5222 0.0081 0.4620; 0.4027 0.5002 0.4197; 0.0348 0.1244 0.4154; 0.9325 0.6438 0.4108; 0.4312 0.8422 0.3838; 0.5820 0.1629 0.3810; 0.0792 0.3667 0.3535; 0.9762 0.8804 0.3493; 0.6071 0.5108 0.3430; 0.4833 0.9996 0.3022; 0.1221 0.6228 0.2976; 0.0106 0.1415 0.2928; 0.5247 0.3391 0.2666; 0.6848 0.6497 0.2578; 0.1795 0.8604 0.2352; 0.0958 0.3779 0.2304; 0.6688 0.0127 0.2256", "Hf": "0.5263 0.4227 0.7569; 0.0026 0.1241 0.7224; 0.6006 0.9244 0.6479; 0.0767 0.6308 0.5993; 0.6801 0.4213 0.5296; 0.1598 0.1291 0.4808; 0.7634 0.9207 0.4113; 0.2423 0.6312 0.3635; 0.8519 0.4142 0.2929; 0.3268 0.1216 0.2463", "Zr": "0.5183 0.8916 0.7559; 0.9936 0.5985 0.7080; 0.6004 0.3792 0.6370; 0.0820 0.0891 0.5896; 0.6843 0.8803 0.5201; 0.1656 0.5887 0.4712; 0.7667 0.3794 0.4015; 0.2436 0.0855 0.3533; 0.8412 0.8880 0.2771; 0.3197 0.5869 0.2428"}}, "run_times": ["a crystal's r²SCAN+rVV10 relaxation in VASP, with steps from PET-MAD (12 atoms): 255 s on 16 vCPUs (AMD EPYC).", "a search of the faces with the learned potential PET-MAD, 2 runs (60 atoms): 290 to 492 s each on 16 vCPUs (AMD EPYC).", "a film's r²SCAN+rVV10 relaxation in VASP, with steps from PET-MAD (60 atoms): 932 s on 16 vCPUs (AMD EPYC).", "relaxations with the learned potential PET-MAD, 2 runs (60 atoms): 41 to 47 s each on 8 vCPUs (AMD EPYC).", "a film's single points in VASP, in r²SCAN+rVV10, r²SCAN, PBEsol and the LDA, with Bader's charges by critic2 (60 atoms): 1,280 s on 16 vCPUs (AMD EPYC).", "a film's one-shot HSE06 single point in VASP, after one in r²SCAN+rVV10 (60 atoms): 1,960 s on 16 vCPUs (AMD EPYC).", "a crystal's single points in VASP, in r²SCAN+rVV10, r²SCAN, PBEsol and the LDA, with Bader's charges by critic2 (12 atoms): 194 s on 8 vCPUs (Intel Xeon).", "a crystal's one-shot HSE06 single point in VASP, after one in r²SCAN+rVV10, 2 runs (12 atoms): 210 to 284 s each on 8 vCPUs (AMD EPYC).", "a crystal's single points in VASP, in r²SCAN+rVV10, r²SCAN, PBEsol and the LDA, with Bader's charges by critic2 (12 atoms): 322 s on 16 vCPUs (AMD EPYC)."]}